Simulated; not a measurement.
{"formula": "Pd4PtAu", "space_group": "P4/mmm", "property": "plasma frequency and Fermi velocity", "method": {"name": "r²SCAN", "program": "The DFT code and BoltzTraP2 26.3.1", "known_error": "In our tests on 28 metals, its plasma frequencies missed the measured ones by 13% in the median and were mostly too high, most of all in the magnets Fe and FeSn, at 1.7 and 2.6 times the measured."}, "notes": ["BoltzTraP2 interpolated the bands from 3456 irreducible k-points. The sums over the Fermi surface are at 300 K, without spin–orbit coupling. The plasma frequency is Drude's, unscreened. All electrons are taken to have one mean free path λ, which isn't calculated. Correlations that make electrons heavier are left out.", "These are the figures of the magnetic order that is given, and can change much with that order.", "The remaining notes are on the crystal's structure and ground state.", "The magnetic orders were compared without spin–orbit coupling, which is strong on Pt, and can change which is lowest."], "caution": "The crystal's structure or ground state is in some doubt; see the notes after the results.", "structure": {"cell": {"a": 2.788, "c": 11.898}, "sites": [["Pd", "2g", 0, 0, 0.3267], ["Pd", "2h", 0.5, 0.5, 0.1631], ["Pt", "1a", 0, 0, 0], ["Au", "1d", 0.5, 0.5, 0.5]], "relaxed_in": "r²SCAN", "starting_structure": "a calculated one from the Alexandria database"}, "values": {"plasma_frequency_eV": 6.05, "rms_fermi_velocity_1e5_m_per_s": 4.47, "resistivity_times_mean_free_path_1e-16_ohm_m2": 7.88, "lowest_plasma_frequency_eV": 5.52, "highest_plasma_frequency_eV": 6.3, "resistivity_times_mean_free_path_along_best_axis_1e-16_ohm_m2": 6.81, "resistivity_times_mean_free_path_along_worst_axis_1e-16_ohm_m2": 11.4, "spin_polarisation_of_current_percent": 12}, "ground_state": {"method": "r²SCAN", "program": "dft", "energy_above_hull_meV_per_atom": 18, "magnetic_order": "ferromagnetic", "kind_of_order_is_decided_in_this_method": false}, "notes_on_the_results": {"notes": ["The plasma frequency is 6.30 eV in the ab plane and 5.52 along c, with a root mean square of 6.05.", "The resistivity times λ is 6.81 × 10⁻¹⁶ Ω m² in the ab plane and 11.4 along c, with a harmonic mean of 7.88.", "The mean plasma frequency is 4.52 eV for the majority spin and 4.03 eV for the minority spin, which add in squares. In these sums the two spins have 0.27 and 0.81 states per eV and atom, with root-mean-square velocities of 6.68 and 3.43 × 10⁵ m/s. With one relaxation time, the current's spin polarisation is 12%, in favour of the majority spin.", "The remaining notes are on the crystal's structure and ground state.", "The magnetic order is undecided, since the lowest states are too close to rank with confidence. DFT often gives a metal weak moments that the real one lacks, so this one's may not be real."]}, "run_times": {"this_property": ["r²SCAN single point with band energies, 16 runs (6 atoms, 1,296 k-points, spin-polarised): from 16 s (bands at 576 k-points) to 27 s (bands at 320 k-points) on 16 vCPUs (AMD EPYC), summing to 5.1 min.", "BoltzTraP2, band interpolation and Boltzmann transport, 4 runs (6 atoms): from 35 s (28 bands, 98 irreducible k-points) to 74 s (29 bands, 1,356 irreducible k-points) on 4 vCPUs (AMD EPYC), summing to 3.5 min.", "BoltzTraP2, band interpolation and Boltzmann transport (6 atoms, 29 bands, 3,456 irreducible k-points): 2.0 min on 32 vCPUs (AMD EPYC).", "Together these used 2.7 vCPU-hours."]}}